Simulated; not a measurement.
{"series": "A vacancy of O at the interface, for monoclinic HfO₂ between electrodes, by the electrode", "what_changes": "the electrode", "about": "These values are gathered from the members' own records, and the series may have further members that aren't given here. A pair of members is compared in the methods that have both. The methods disagree on it if two put it in opposite orders, each by more than any stated margin, and it's otherwise too close to tell if one is within that margin. Signs are counted likewise. A percentage is null where the mean size is within the margin. Agreement between methods doesn't show that they're right.", "quantities": [{"quantity": "the formation energy at the electrode's Fermi level, with atoms from their elements, in eV", "methods_and_checks": ["Plane-wave PAW DFT, with waves that fade out about a cutoff of 510 eV and end at 561, a shifted 2×2×1 k-mesh and 0.2 eV of Gaussian smearing, extrapolated to none. The meta-GGA r²SCAN relaxed all the atoms, and so did the screened hybrid HSE06 for a defect that was put over 3.5 Å into the oxide. The other values, with the meta-GGA LAK's and the GGA PBEsol's, are single points on r²SCAN's structures. Each functional's last run had a search for lower electronic states, and a free spin unless a note says otherwise. A hybrid gives the oxide the widest gap of these, and is the least suited to the metal. Against 10 measured barriers for electrons, in stacks with stoichiometric interfaces, HSE06 was 1.34 eV off on average (42% of their size), mostly too low. That failed our check, as it did no better between like cases than predicting no change. Against 8 measured barriers for electrons, in stacks with oxidised interfaces, HSE06 was 0.80 eV off on average (25% of their size), mostly too low. That failed our check, as it did no better between like cases than predicting no change. A defect's shift of the barrier had the measured sign in 9 of 9 cases in HSE06, as a median over sites, though 7 of those medians were under 0.1 eV. No formation energy or size of a shift was checked. The members also differ in their sites' own bonding. Each stack has its own density, of 6 to 11 × 10¹³ defects per cm², and no energy is corrected to a lone defect."], "members": [{"member": "Mo(110) with 5.6 more O per nm², on the oxide's (010) face, 1.7 Å from the electrode's outer plane at interface 2, where O255 had two Hf and two Mo", "HSE06": 4.3, "LAK": 4.38, "r²SCAN": 4.49, "PBEsol": 4.35}, {"member": "Mo(110) with 5.6 more O per nm², on the oxide's (010) face, 1.9 Å from the electrode's outer plane at interface 1, where O79 had two Hf and one Mo", "HSE06": 4.67, "LAK": 4.81, "r²SCAN": 4.98, "PBEsol": 4.82}, {"member": "Mo(110), on the oxide's (010) face, 1.6 Å from the electrode's outer plane at interface 1, where O79 had two Hf and two Mo", "HSE06": 4.55, "LAK": 4.64, "r²SCAN": 4.78, "PBEsol": 4.61}, {"member": "Mo(110), on the oxide's (010) face, 2.2 Å from the electrode's outer plane at interface 2, where O240 had two Hf and one Mo", "HSE06": 4.25, "LAK": 4.38, "r²SCAN": 4.59, "PBEsol": 4.49}, {"member": "Pt(111), on the oxide's (010) face, 2.1 Å from the electrode's outer plane at interface 1, where O85 had two Hf and one Pt", "note": "With a free spin HSE06 makes a false magnet of this electrode (0.34 μB on its average atom), so its values here have no spin. With a free spin LAK makes a false magnet of this electrode (0.29 μB on its average atom), so its values here have no spin.", "HSE06": 2.28, "LAK": 2.34, "r²SCAN": 2.54, "PBEsol": 2.59}, {"member": "Pt(111), on the oxide's (010) face, 2.1 Å from the electrode's outer plane at interface 2, where O247 had three Hf and one Pt", "note": "With a free spin HSE06 makes a false magnet of this electrode (0.34 μB on its average atom), so its values here have no spin. With a free spin LAK makes a false magnet of this electrode (0.29 μB on its average atom), so its values here have no spin.", "HSE06": 2.41, "LAK": 2.57, "r²SCAN": 2.75, "PBEsol": 2.74}, {"member": "TaC(001), on the oxide's (001) face, 2.1 Å from the electrode's outer plane at interface 1, where O133 had two Hf and one Ta", "note": "In r²SCAN Hf142 has left its site, 2.5 Å from the electrode's outer plane at interface 1, for a place 2.1 Å away and 2.4 Å from the electrode's outer plane at interface 1. So the values are of the defect together with that rearrangement. The electrode has drawn O outwards, so that the oxide's outer layers are rebuilt and have O vacancies of their own. ", "HSE06": 4.84, "LAK": 5.21, "r²SCAN": 5.14, "PBEsol": 4.77}, {"member": "TaC(001), on the oxide's (001) face, 2.1 Å from the electrode's outer plane at interface 2, where O310 had two Hf and one Ta", "note": "In r²SCAN C4 has left its site, in the electrode's outer plane at interface 2, for a place 3.9 Å away and 1.5 Å from the electrode's outer plane at interface 2. So the values are of the defect together with that rearrangement. The barrier's shift is this form's, and not the defect's in general. In r²SCAN another form, in which no atom has left its site, is 0.97 eV higher, and at this cell's density shifts it by −0.04 eV instead of +0.06. The electrode has drawn O outwards, so that the oxide's outer layers are rebuilt and have O vacancies of their own. ", "HSE06": 4.43, "LAK": 4.94, "r²SCAN": 4.84, "PBEsol": 4.38}, {"member": "TaN(001), on the oxide's (001) face, 1.9 Å from the electrode's outer plane at interface 2, where O308 had two Hf and one Ta", "note": "In r²SCAN N7 has left its site, in the electrode's outer plane at interface 2, for a place 1.8 Å away and 1.5 Å from the electrode's outer plane at interface 2. So the values are of the defect together with that rearrangement. The clean oxide has filled states of its own in its gap, 0.5 eV under the Fermi level in r²SCAN. The electrode has drawn O outwards, so that the oxide's outer layers are rebuilt and have O vacancies of their own. ", "HSE06": 4.32, "LAK": 3.96, "r²SCAN": 4.62, "PBEsol": 5.0}, {"member": "TaN(001), on the oxide's (001) face, 2.0 Å from the electrode's outer plane at interface 1, where O132 had two Hf and one Ta", "note": "In r²SCAN N121 has left its own site and taken the O's, so the values include that move, and the vacancy is no longer at the place given. The clean oxide has filled states of its own in its gap, 0.5 eV under the Fermi level in r²SCAN. The electrode has drawn O outwards, so that the oxide's outer layers are rebuilt and have O vacancies of their own. ", "HSE06": 4.77, "LAK": 4.86, "r²SCAN": 4.99, "PBEsol": 4.9}, {"member": "TiN(001) with 3.7 more O per nm², on the oxide's (010) face, 2.0 Å from the electrode's outer plane at interface 1, where O126 had two Hf and one Ti", "note": "It's only metastable here: a relaxation in which the vacancy hopped or its surroundings rebonded gave a lower formation energy, of about 5.41 eV in r²SCAN. In r²SCAN the bonding also changed over 5 Å from the defect (O258–Hf278), which is particular to this model, and the bands' shifts include that dipole. ", "HSE06": 5.99, "LAK": 6.33, "r²SCAN": 6.06, "PBEsol": 5.4}, {"member": "TiN(001) with 3.7 more O per nm², on the oxide's (010) face, 2.0 Å from the electrode's outer plane at interface 2, where O293 had two Hf and one Ti", "note": "In every relaxation with r²SCAN the vacancy hopped or its surroundings rebonded, so those values are of what it became. The place, bonds and peaks given are the first site's, and it may now lie several Å from there. In r²SCAN O263 has left its site, 4.5 Å from the electrode's outer plane at interface 2, in the monoclinic HfO₂, for a place 2.6 Å away and 1.9 Å from the electrode's outer plane at interface 2. So the values are of the defect together with that rearrangement. In r²SCAN the bonding also changed over 5 Å from the defect (Hf130–O149), which is particular to this model, and the bands' shifts include that dipole. ", "HSE06": 4.1, "LAK": 4.15, "r²SCAN": 4.0, "PBEsol": 3.49}, {"member": "TiN(001) with 7.5 more O per nm², on the oxide's (010) face, 1.6 Å from the electrode's outer plane at interface 1, where O289 had one Hf and one Ti", "note": "It's only metastable here: a relaxation in which the vacancy hopped or its surroundings rebonded gave a lower formation energy, of about 2.68 eV in r²SCAN.", "HSE06": 3.74, "LAK": 3.95, "r²SCAN": 3.84, "PBEsol": 3.34}, {"member": "TiN(001) with 7.5 more O per nm², on the oxide's (010) face, 2.1 Å from the electrode's outer plane at interface 2, where O285 had two Hf and one Ti", "note": "In r²SCAN the bonding also changed over 5 Å from the defect (Hf136–O289, Hf276–O288 and Ti110–O294), which is particular to this model, and the bands' shifts include that dipole.", "HSE06": 2.59, "LAK": 2.87, "r²SCAN": 2.83, "PBEsol": 2.42}, {"member": "TiN(001), on the oxide's (010) face, 2.0 Å from the electrode's outer plane at interface 1, where O126 had three Hf and one Ti", "note": "The clean oxide has filled states of its own in its gap, 0.6 eV under the Fermi level in r²SCAN. The electrode has drawn O outwards, so that the oxide's outer layers are rebuilt and have O vacancies of their own. ", "HSE06": 5.55, "LAK": 5.52, "r²SCAN": 5.74, "PBEsol": 5.48}, {"member": "TiN(001), on the oxide's (010) face, 2.2 Å from the electrode's outer plane at interface 2, where O269 had four Hf and one Ti", "note": "The clean oxide has filled states of its own in its gap, 0.6 eV under the Fermi level in r²SCAN. The electrode has drawn O outwards, so that the oxide's outer layers are rebuilt and have O vacancies of their own. ", "HSE06": 5.76, "LAK": 6.05, "r²SCAN": 6.11, "PBEsol": 5.73}, {"member": "TiN(111), on the oxide's (001) face, 0.9 Å from the electrode's outer plane at interface 2, where O353 had three Ti and one Hf", "note": "In PBEsol the oxide's inner atoms hold a little charge at the Fermi level, in the tails of the electrode's states or in states of their own. In HSE06 the spins of far atoms differ from the clean stack's, which adds noise to that energy.", "HSE06": 4.99, "LAK": 5.06, "r²SCAN": 5.27, "PBEsol": 5.08}, {"member": "TiN(111), on the oxide's (001) face, 2.1 Å from the electrode's outer plane at interface 1, where O150 had two Hf and one Ti", "note": "In PBEsol the oxide's inner atoms hold a little charge at the Fermi level, in the tails of the electrode's states or in states of their own. In HSE06 the spins of far atoms differ from the clean stack's, which adds noise to that energy.", "HSE06": 5.67, "LAK": 5.78, "r²SCAN": 5.99, "PBEsol": 5.84}, {"member": "Ti₃AlC(001), on the oxide's (001) face, 2.0 Å from the electrode's outer plane at interface 1, where O105 had two Hf and one Ti", "note": "In PBEsol the oxide's inner atoms hold a little charge at the Fermi level, in the tails of the electrode's states or in states of their own. With a free spin HSE06 makes a false magnet of this electrode (0.12 μB on its average atom), which its values here include. In HSE06 the spins of far atoms differ from the clean stack's, which adds noise to that energy.", "HSE06": 5.12, "LAK": 5.09, "r²SCAN": 5.4, "PBEsol": 5.26}, {"member": "Ti₃AlC(001), on the oxide's (001) face, 2.0 Å from the electrode's outer plane at interface 2, where O268 had two Hf and one Al", "note": "In PBEsol the oxide's inner atoms hold a little charge at the Fermi level, in the tails of the electrode's states or in states of their own. With a free spin HSE06 makes a false magnet of this electrode (0.12 μB on its average atom), which its values here include. In HSE06 and LAK the spins of far atoms differ from the clean stack's, which adds noise to that energy.", "HSE06": 5.59, "LAK": 5.8, "r²SCAN": 5.88, "PBEsol": 5.6}, {"member": "W(110) with 5.6 more O per nm², on the oxide's (010) face, 1.8 Å from the electrode's outer plane at interface 1, where O79 had two Hf and two W", "note": "In r²SCAN the bonding also changed over 5 Å from the defect (W65–O246), which is particular to this model, and the bands' shifts include that dipole. Atoms there moved by up to 0.7 Å, so in another cell the energy could differ by half an eV or more. The barrier's shift is this form's, and not the defect's in general. In r²SCAN another form, in which no atom has left its site, is 0.09 eV higher, and at this cell's density shifts it by −0.02 eV instead of +0.21.", "HSE06": 4.69, "LAK": 4.61, "r²SCAN": 4.79, "PBEsol": 4.57}, {"member": "W(110) with 5.6 more O per nm², on the oxide's (010) face, 1.9 Å from the electrode's outer plane at interface 2, where O241 had two Hf and one W", "HSE06": 4.27, "LAK": 4.46, "r²SCAN": 4.68, "PBEsol": 4.53}, {"member": "W(110), on the oxide's (010) face, 1.3 Å from the electrode's outer plane at interface 2, where O241 had three W and one Hf", "note": "In r²SCAN the bonding also changed over 5 Å from the defect (W6–O243 and Hf230–O243), which is particular to this model, and the bands' shifts include that dipole. Atoms there moved by up to 0.9 Å, so in another cell the energy could differ by half an eV or more. The barrier's shift is this form's, and not the defect's in general. In r²SCAN another form, in which no atom has left its site, is as low, within 0.01 eV, and at this cell's density shifts it by +0.03 eV instead of −0.11.", "HSE06": 4.45, "LAK": 4.44, "r²SCAN": 4.6, "PBEsol": 4.5}, {"member": "W(110), on the oxide's (010) face, 1.7 Å from the electrode's outer plane at interface 1, where O77 had two W and one Hf", "HSE06": 4.28, "LAK": 4.46, "r²SCAN": 4.59, "PBEsol": 4.48}], "agreement": {"margin": 0.05, "all methods": {"on_each_member's_sign": {"agree": 24, "disagree": 0}, "on_each_pair's_order": {"agree": 227, "disagree": 31, "too_close_to_tell": 18}}, "LAK against HSE06": {"on_each_member's_sign": {"agree": 24, "disagree": 0}, "on_each_pair's_order": {"agree": 249, "disagree": 8, "too_close_to_tell": 19}, "mean_difference": 0.127, "mean_absolute_difference_as_percent_of_the_mean_size": 3.8, "mean_absolute_difference_in_changes_between_members_as_percent_of_their_mean_size": 17.6}, "r²SCAN against HSE06": {"on_each_member's_sign": {"agree": 24, "disagree": 0}, "on_each_pair's_order": {"agree": 254, "disagree": 2, "too_close_to_tell": 20}, "mean_difference": 0.245, "mean_absolute_difference_as_percent_of_the_mean_size": 5.7, "mean_absolute_difference_in_changes_between_members_as_percent_of_their_mean_size": 11.8}, "PBEsol against HSE06": {"on_each_member's_sign": {"agree": 24, "disagree": 0}, "on_each_pair's_order": {"agree": 239, "disagree": 18, "too_close_to_tell": 19}, "mean_difference": 0.0317, "mean_absolute_difference_as_percent_of_the_mean_size": 4.6, "mean_absolute_difference_in_changes_between_members_as_percent_of_their_mean_size": 28.6}}}, {"quantity": "the shift of the electron barrier at the nearer interface, scaled in proportion to 10¹⁴ defects per cm², in eV", "methods_and_checks": ["Plane-wave PAW DFT, with waves that fade out about a cutoff of 510 eV and end at 561, a shifted 2×2×1 k-mesh and 0.2 eV of Gaussian smearing, extrapolated to none. The meta-GGA r²SCAN relaxed all the atoms, and so did the screened hybrid HSE06 for a defect that was put over 3.5 Å into the oxide. The other values, with the meta-GGA LAK's and the GGA PBEsol's, are single points on r²SCAN's structures. Each functional's last run had a search for lower electronic states, and a free spin unless a note says otherwise. A hybrid gives the oxide the widest gap of these, and is the least suited to the metal. Against 10 measured barriers for electrons, in stacks with stoichiometric interfaces, HSE06 was 1.34 eV off on average (42% of their size), mostly too low. That failed our check, as it did no better between like cases than predicting no change. Against 8 measured barriers for electrons, in stacks with oxidised interfaces, HSE06 was 0.80 eV off on average (25% of their size), mostly too low. That failed our check, as it did no better between like cases than predicting no change. A defect's shift of the barrier had the measured sign in 9 of 9 cases in HSE06, as a median over sites, though 7 of those medians were under 0.1 eV. No formation energy or size of a shift was checked. The members also differ in their sites' own bonding. Each stack has its own density, of 6 to 11 × 10¹³ defects per cm², and no energy is corrected to a lone defect."], "members": [{"member": "Mo(110) with 5.6 more O per nm², on the oxide's (010) face, 1.7 Å from the electrode's outer plane at interface 2, where O255 had two Hf and two Mo", "HSE06": -0.07, "LAK": -0.06, "r²SCAN": -0.06, "PBEsol": -0.05}, {"member": "Mo(110) with 5.6 more O per nm², on the oxide's (010) face, 1.9 Å from the electrode's outer plane at interface 1, where O79 had two Hf and one Mo", "HSE06": -0.07, "LAK": -0.06, "r²SCAN": -0.06, "PBEsol": -0.06}, {"member": "Mo(110), on the oxide's (010) face, 1.6 Å from the electrode's outer plane at interface 1, where O79 had two Hf and two Mo", "HSE06": 0.04, "LAK": 0.04, "r²SCAN": 0.04, "PBEsol": 0.03}, {"member": "Mo(110), on the oxide's (010) face, 2.2 Å from the electrode's outer plane at interface 2, where O240 had two Hf and one Mo", "HSE06": -0.03, "LAK": -0.02, "r²SCAN": -0.03, "PBEsol": -0.03}, {"member": "Pt(111), on the oxide's (010) face, 2.1 Å from the electrode's outer plane at interface 1, where O85 had two Hf and one Pt", "note": "With a free spin HSE06 makes a false magnet of this electrode (0.34 μB on its average atom), so its values here have no spin. With a free spin LAK makes a false magnet of this electrode (0.29 μB on its average atom), so its values here have no spin.", "HSE06": -0.27, "LAK": -0.26, "r²SCAN": -0.25, "PBEsol": -0.22}, {"member": "Pt(111), on the oxide's (010) face, 2.1 Å from the electrode's outer plane at interface 2, where O247 had three Hf and one Pt", "note": "With a free spin HSE06 makes a false magnet of this electrode (0.34 μB on its average atom), so its values here have no spin. With a free spin LAK makes a false magnet of this electrode (0.29 μB on its average atom), so its values here have no spin.", "HSE06": -0.38, "LAK": -0.36, "r²SCAN": -0.35, "PBEsol": -0.31}, {"member": "TaC(001), on the oxide's (001) face, 2.1 Å from the electrode's outer plane at interface 1, where O133 had two Hf and one Ta", "note": "In r²SCAN Hf142 has left its site, 2.5 Å from the electrode's outer plane at interface 1, for a place 2.1 Å away and 2.4 Å from the electrode's outer plane at interface 1. So the values are of the defect together with that rearrangement. The electrode has drawn O outwards, so that the oxide's outer layers are rebuilt and have O vacancies of their own. ", "HSE06": 0.0, "LAK": -0.01, "r²SCAN": -0.03, "PBEsol": -0.04}, {"member": "TaC(001), on the oxide's (001) face, 2.1 Å from the electrode's outer plane at interface 2, where O310 had two Hf and one Ta", "note": "In r²SCAN C4 has left its site, in the electrode's outer plane at interface 2, for a place 3.9 Å away and 1.5 Å from the electrode's outer plane at interface 2. So the values are of the defect together with that rearrangement. The barrier's shift is this form's, and not the defect's in general. In r²SCAN another form, in which no atom has left its site, is 0.97 eV higher, and at this cell's density shifts it by −0.04 eV instead of +0.06. The electrode has drawn O outwards, so that the oxide's outer layers are rebuilt and have O vacancies of their own. ", "HSE06": 0.07, "LAK": 0.07, "r²SCAN": 0.08, "PBEsol": 0.09}, {"member": "TaN(001), on the oxide's (001) face, 1.9 Å from the electrode's outer plane at interface 2, where O308 had two Hf and one Ta", "note": "In r²SCAN N7 has left its site, in the electrode's outer plane at interface 2, for a place 1.8 Å away and 1.5 Å from the electrode's outer plane at interface 2. So the values are of the defect together with that rearrangement. The clean oxide has filled states of its own in its gap, 0.5 eV under the Fermi level in r²SCAN. The electrode has drawn O outwards, so that the oxide's outer layers are rebuilt and have O vacancies of their own. ", "HSE06": -0.11, "LAK": -0.08, "r²SCAN": -0.08, "PBEsol": -0.07}, {"member": "TaN(001), on the oxide's (001) face, 2.0 Å from the electrode's outer plane at interface 1, where O132 had two Hf and one Ta", "note": "In r²SCAN N121 has left its own site and taken the O's, so the values include that move, and the vacancy is no longer at the place given. The clean oxide has filled states of its own in its gap, 0.5 eV under the Fermi level in r²SCAN. The electrode has drawn O outwards, so that the oxide's outer layers are rebuilt and have O vacancies of their own. ", "HSE06": 0.08, "LAK": 0.08, "r²SCAN": 0.08, "PBEsol": 0.07}, {"member": "TiN(001) with 3.7 more O per nm², on the oxide's (010) face, 2.0 Å from the electrode's outer plane at interface 1, where O126 had two Hf and one Ti", "note": "It's only metastable here: a relaxation in which the vacancy hopped or its surroundings rebonded gave a lower formation energy, of about 5.41 eV in r²SCAN. In r²SCAN the bonding also changed over 5 Å from the defect (O258–Hf278), which is particular to this model, and the bands' shifts include that dipole. ", "HSE06": -0.35, "LAK": -0.36, "r²SCAN": -0.35, "PBEsol": -0.31}, {"member": "TiN(001) with 7.5 more O per nm², on the oxide's (010) face, 1.6 Å from the electrode's outer plane at interface 1, where O289 had one Hf and one Ti", "note": "It's only metastable here: a relaxation in which the vacancy hopped or its surroundings rebonded gave a lower formation energy, of about 2.68 eV in r²SCAN.", "HSE06": -0.24, "LAK": -0.24, "r²SCAN": -0.22, "PBEsol": -0.2}, {"member": "TiN(001) with 7.5 more O per nm², on the oxide's (010) face, 2.1 Å from the electrode's outer plane at interface 2, where O285 had two Hf and one Ti", "note": "In r²SCAN the bonding also changed over 5 Å from the defect (Hf136–O289, Hf276–O288 and Ti110–O294), which is particular to this model, and the bands' shifts include that dipole.", "HSE06": -0.12, "LAK": -0.12, "r²SCAN": -0.12, "PBEsol": -0.11}, {"member": "TiN(001), on the oxide's (010) face, 2.0 Å from the electrode's outer plane at interface 1, where O126 had three Hf and one Ti", "note": "The clean oxide has filled states of its own in its gap, 0.6 eV under the Fermi level in r²SCAN. The electrode has drawn O outwards, so that the oxide's outer layers are rebuilt and have O vacancies of their own. ", "HSE06": -0.09, "LAK": -0.07, "r²SCAN": -0.09, "PBEsol": -0.09}, {"member": "TiN(001), on the oxide's (010) face, 2.2 Å from the electrode's outer plane at interface 2, where O269 had four Hf and one Ti", "note": "The clean oxide has filled states of its own in its gap, 0.6 eV under the Fermi level in r²SCAN. The electrode has drawn O outwards, so that the oxide's outer layers are rebuilt and have O vacancies of their own. ", "HSE06": 0.05, "LAK": 0.05, "r²SCAN": 0.05, "PBEsol": 0.05}, {"member": "TiN(111), on the oxide's (001) face, 0.9 Å from the electrode's outer plane at interface 2, where O353 had three Ti and one Hf", "note": "In PBEsol the oxide's inner atoms hold a little charge at the Fermi level, in the tails of the electrode's states or in states of their own. In HSE06 the spins of far atoms differ from the clean stack's, which adds noise to that energy.", "HSE06": 0.03, "LAK": 0.03, "r²SCAN": 0.02, "PBEsol": 0.02}, {"member": "TiN(111), on the oxide's (001) face, 2.1 Å from the electrode's outer plane at interface 1, where O150 had two Hf and one Ti", "note": "In PBEsol the oxide's inner atoms hold a little charge at the Fermi level, in the tails of the electrode's states or in states of their own. In HSE06 the spins of far atoms differ from the clean stack's, which adds noise to that energy.", "HSE06": -0.06, "LAK": -0.06, "r²SCAN": -0.06, "PBEsol": -0.06}, {"member": "Ti₃AlC(001), on the oxide's (001) face, 2.0 Å from the electrode's outer plane at interface 1, where O105 had two Hf and one Ti", "note": "In PBEsol the oxide's inner atoms hold a little charge at the Fermi level, in the tails of the electrode's states or in states of their own. With a free spin HSE06 makes a false magnet of this electrode (0.12 μB on its average atom), which its values here include. In HSE06 the spins of far atoms differ from the clean stack's, which adds noise to that energy.", "HSE06": 0.23, "LAK": 0.24, "r²SCAN": 0.23, "PBEsol": 0.16}, {"member": "Ti₃AlC(001), on the oxide's (001) face, 2.0 Å from the electrode's outer plane at interface 2, where O268 had two Hf and one Al", "note": "In PBEsol the oxide's inner atoms hold a little charge at the Fermi level, in the tails of the electrode's states or in states of their own. With a free spin HSE06 makes a false magnet of this electrode (0.12 μB on its average atom), which its values here include. In HSE06 and LAK the spins of far atoms differ from the clean stack's, which adds noise to that energy.", "HSE06": 0.13, "LAK": 0.12, "r²SCAN": 0.12, "PBEsol": 0.09}, {"member": "W(110) with 5.6 more O per nm², on the oxide's (010) face, 1.8 Å from the electrode's outer plane at interface 1, where O79 had two Hf and two W", "note": "In r²SCAN the bonding also changed over 5 Å from the defect (W65–O246), which is particular to this model, and the bands' shifts include that dipole. Atoms there moved by up to 0.7 Å, so in another cell the energy could differ by half an eV or more. The barrier's shift is this form's, and not the defect's in general. In r²SCAN another form, in which no atom has left its site, is 0.09 eV higher, and at this cell's density shifts it by −0.02 eV instead of +0.21.", "HSE06": 0.26, "LAK": 0.25, "r²SCAN": 0.22, "PBEsol": 0.19}, {"member": "W(110) with 5.6 more O per nm², on the oxide's (010) face, 1.9 Å from the electrode's outer plane at interface 2, where O241 had two Hf and one W", "HSE06": -0.12, "LAK": -0.11, "r²SCAN": -0.1, "PBEsol": -0.09}, {"member": "W(110), on the oxide's (010) face, 1.3 Å from the electrode's outer plane at interface 2, where O241 had three W and one Hf", "note": "In r²SCAN the bonding also changed over 5 Å from the defect (W6–O243 and Hf230–O243), which is particular to this model, and the bands' shifts include that dipole. Atoms there moved by up to 0.9 Å, so in another cell the energy could differ by half an eV or more. The barrier's shift is this form's, and not the defect's in general. In r²SCAN another form, in which no atom has left its site, is as low, within 0.01 eV, and at this cell's density shifts it by +0.03 eV instead of −0.11.", "HSE06": -0.12, "LAK": -0.11, "r²SCAN": -0.12, "PBEsol": -0.12}, {"member": "W(110), on the oxide's (010) face, 1.7 Å from the electrode's outer plane at interface 1, where O77 had two W and one Hf", "HSE06": 0.0, "LAK": 0.02, "r²SCAN": 0.01, "PBEsol": 0.01}], "agreement": {"margin": 0.02, "all methods": {"on_each_member's_sign": {"agree": 19, "disagree": 0, "too_close_to_tell": 4}, "on_each_pair's_order": {"agree": 216, "disagree": 0, "too_close_to_tell": 37}}, "LAK against HSE06": {"on_each_member's_sign": {"agree": 20, "disagree": 0, "too_close_to_tell": 3}, "on_each_pair's_order": {"agree": 225, "disagree": 0, "too_close_to_tell": 28}, "mean_difference": 0.00522, "mean_absolute_difference_as_percent_of_the_mean_size": 6.8, "mean_absolute_difference_in_changes_between_members_as_percent_of_their_mean_size": 6.6}, "r²SCAN against HSE06": {"on_each_member's_sign": {"agree": 20, "disagree": 0, "too_close_to_tell": 3}, "on_each_pair's_order": {"agree": 227, "disagree": 0, "too_close_to_tell": 26}, "mean_difference": 0.00304, "mean_absolute_difference_as_percent_of_the_mean_size": 8.6, "mean_absolute_difference_in_changes_between_members_as_percent_of_their_mean_size": 9.5}, "PBEsol against HSE06": {"on_each_member's_sign": {"agree": 20, "disagree": 0, "too_close_to_tell": 3}, "on_each_pair's_order": {"agree": 218, "disagree": 0, "too_close_to_tell": 35}, "mean_difference": 0.00391, "mean_absolute_difference_as_percent_of_the_mean_size": 20.2, "mean_absolute_difference_in_changes_between_members_as_percent_of_their_mean_size": 21.5}}}, {"quantity": "the energy of moving that O atom to a place between the electrode's inner atoms, in eV", "methods_and_checks": ["Plane-wave PAW DFT, with waves that fade out about a cutoff of 510 eV and end at 561, a shifted 2×2×1 k-mesh and 0.2 eV of Gaussian smearing, extrapolated to none. The meta-GGA r²SCAN relaxed all the atoms, and so did the screened hybrid HSE06 for a defect that was put over 3.5 Å into the oxide. The other values, with the meta-GGA LAK's and the GGA PBEsol's, are single points on r²SCAN's structures. Each functional's last run had a search for lower electronic states, and a free spin unless a note says otherwise. A hybrid gives the oxide the widest gap of these, and is the least suited to the metal. Against 10 measured barriers for electrons, in stacks with stoichiometric interfaces, HSE06 was 1.34 eV off on average (42% of their size), mostly too low. That failed our check, as it did no better between like cases than predicting no change. Against 8 measured barriers for electrons, in stacks with oxidised interfaces, HSE06 was 0.80 eV off on average (25% of their size), mostly too low. That failed our check, as it did no better between like cases than predicting no change. A defect's shift of the barrier had the measured sign in 9 of 9 cases in HSE06, as a median over sites, though 7 of those medians were under 0.1 eV. No formation energy or size of a shift was checked. The members also differ in their sites' own bonding. Each stack has its own density, of 6 to 11 × 10¹³ defects per cm², and no energy is corrected to a lone defect."], "members": [{"member": "Mo(110) with 5.6 more O per nm², on the oxide's (010) face, 1.7 Å from the electrode's outer plane at interface 2, where O255 had two Hf and two Mo", "HSE06": 3.79, "LAK": 3.72, "r²SCAN": 3.64, "PBEsol": 3.38}, {"member": "Mo(110) with 5.6 more O per nm², on the oxide's (010) face, 1.9 Å from the electrode's outer plane at interface 1, where O79 had two Hf and one Mo", "HSE06": 4.16, "LAK": 4.15, "r²SCAN": 4.13, "PBEsol": 3.85}, {"member": "Mo(110), on the oxide's (010) face, 1.6 Å from the electrode's outer plane at interface 1, where O79 had two Hf and two Mo", "HSE06": 4.07, "LAK": 4.03, "r²SCAN": 4.0, "PBEsol": 3.74}, {"member": "Mo(110), on the oxide's (010) face, 2.2 Å from the electrode's outer plane at interface 2, where O240 had two Hf and one Mo", "HSE06": 3.77, "LAK": 3.77, "r²SCAN": 3.82, "PBEsol": 3.62}, {"member": "Pt(111), on the oxide's (010) face, 2.1 Å from the electrode's outer plane at interface 1, where O85 had two Hf and one Pt", "note": "With a free spin HSE06 makes a false magnet of this electrode (0.34 μB on its average atom), so its values here have no spin. With a free spin LAK makes a false magnet of this electrode (0.29 μB on its average atom), so its values here have no spin.", "HSE06": 3.45, "LAK": 3.6, "r²SCAN": 3.63, "PBEsol": 3.68}, {"member": "Pt(111), on the oxide's (010) face, 2.1 Å from the electrode's outer plane at interface 2, where O247 had three Hf and one Pt", "note": "With a free spin HSE06 makes a false magnet of this electrode (0.34 μB on its average atom), so its values here have no spin. With a free spin LAK makes a false magnet of this electrode (0.29 μB on its average atom), so its values here have no spin.", "HSE06": 3.57, "LAK": 3.83, "r²SCAN": 3.84, "PBEsol": 3.83}, {"member": "TaC(001), on the oxide's (001) face, 2.1 Å from the electrode's outer plane at interface 1, where O133 had two Hf and one Ta", "note": "In r²SCAN Hf142 has left its site, 2.5 Å from the electrode's outer plane at interface 1, for a place 2.1 Å away and 2.4 Å from the electrode's outer plane at interface 1. So the values are of the defect together with that rearrangement. The electrode has drawn O outwards, so that the oxide's outer layers are rebuilt and have O vacancies of their own. ", "HSE06": 6.32, "LAK": 6.89, "r²SCAN": 6.35, "PBEsol": 5.84}, {"member": "TaC(001), on the oxide's (001) face, 2.1 Å from the electrode's outer plane at interface 2, where O310 had two Hf and one Ta", "note": "In r²SCAN C4 has left its site, in the electrode's outer plane at interface 2, for a place 3.9 Å away and 1.5 Å from the electrode's outer plane at interface 2. So the values are of the defect together with that rearrangement. The barrier's shift is this form's, and not the defect's in general. In r²SCAN another form, in which no atom has left its site, is 0.97 eV higher, and at this cell's density shifts it by −0.04 eV instead of +0.06. The electrode has drawn O outwards, so that the oxide's outer layers are rebuilt and have O vacancies of their own. ", "HSE06": 5.91, "LAK": 6.62, "r²SCAN": 6.06, "PBEsol": 5.45}, {"member": "TaN(001), on the oxide's (001) face, 1.9 Å from the electrode's outer plane at interface 2, where O308 had two Hf and one Ta", "note": "In r²SCAN N7 has left its site, in the electrode's outer plane at interface 2, for a place 1.8 Å away and 1.5 Å from the electrode's outer plane at interface 2. So the values are of the defect together with that rearrangement. The clean oxide has filled states of its own in its gap, 0.5 eV under the Fermi level in r²SCAN. The electrode has drawn O outwards, so that the oxide's outer layers are rebuilt and have O vacancies of their own. ", "HSE06": 2.26, "LAK": 1.83, "r²SCAN": 2.31, "PBEsol": 2.9}, {"member": "TaN(001), on the oxide's (001) face, 2.0 Å from the electrode's outer plane at interface 1, where O132 had two Hf and one Ta", "note": "In r²SCAN N121 has left its own site and taken the O's, so the values include that move, and the vacancy is no longer at the place given. The clean oxide has filled states of its own in its gap, 0.5 eV under the Fermi level in r²SCAN. The electrode has drawn O outwards, so that the oxide's outer layers are rebuilt and have O vacancies of their own. ", "HSE06": 2.7, "LAK": 2.73, "r²SCAN": 2.68, "PBEsol": 2.8}, {"member": "Ti₃AlC(001), on the oxide's (001) face, 2.0 Å from the electrode's outer plane at interface 1, where O105 had two Hf and one Ti", "note": "In PBEsol the oxide's inner atoms hold a little charge at the Fermi level, in the tails of the electrode's states or in states of their own. With a free spin HSE06 makes a false magnet of this electrode (0.12 μB on its average atom), which its values here include. In HSE06 the spins of far atoms differ from the clean stack's, which adds noise to that energy.", "HSE06": 1.13, "LAK": 1.25, "r²SCAN": 1.24, "PBEsol": 1.1}, {"member": "Ti₃AlC(001), on the oxide's (001) face, 2.0 Å from the electrode's outer plane at interface 2, where O268 had two Hf and one Al", "note": "In PBEsol the oxide's inner atoms hold a little charge at the Fermi level, in the tails of the electrode's states or in states of their own. With a free spin HSE06 makes a false magnet of this electrode (0.12 μB on its average atom), which its values here include. In HSE06 and LAK the spins of far atoms differ from the clean stack's, which adds noise to that energy.", "HSE06": 1.6, "LAK": 1.95, "r²SCAN": 1.72, "PBEsol": 1.43}, {"member": "W(110) with 5.6 more O per nm², on the oxide's (010) face, 1.8 Å from the electrode's outer plane at interface 1, where O79 had two Hf and two W", "note": "In r²SCAN the bonding also changed over 5 Å from the defect (W65–O246), which is particular to this model, and the bands' shifts include that dipole. Atoms there moved by up to 0.7 Å, so in another cell the energy could differ by half an eV or more. The barrier's shift is this form's, and not the defect's in general. In r²SCAN another form, in which no atom has left its site, is 0.09 eV higher, and at this cell's density shifts it by −0.02 eV instead of +0.21.", "HSE06": 5.25, "LAK": 5.26, "r²SCAN": 4.96, "PBEsol": 4.48}, {"member": "W(110) with 5.6 more O per nm², on the oxide's (010) face, 1.9 Å from the electrode's outer plane at interface 2, where O241 had two Hf and one W", "HSE06": 4.83, "LAK": 5.11, "r²SCAN": 4.85, "PBEsol": 4.44}, {"member": "W(110), on the oxide's (010) face, 1.3 Å from the electrode's outer plane at interface 2, where O241 had three W and one Hf", "note": "In r²SCAN the bonding also changed over 5 Å from the defect (W6–O243 and Hf230–O243), which is particular to this model, and the bands' shifts include that dipole. Atoms there moved by up to 0.9 Å, so in another cell the energy could differ by half an eV or more. The barrier's shift is this form's, and not the defect's in general. In r²SCAN another form, in which no atom has left its site, is as low, within 0.01 eV, and at this cell's density shifts it by +0.03 eV instead of −0.11.", "HSE06": 5.1, "LAK": 5.24, "r²SCAN": 4.89, "PBEsol": 4.56}, {"member": "W(110), on the oxide's (010) face, 1.7 Å from the electrode's outer plane at interface 1, where O77 had two W and one Hf", "HSE06": 4.94, "LAK": 5.26, "r²SCAN": 4.88, "PBEsol": 4.54}], "agreement": {"margin": 0.05, "all methods": {"on_each_member's_sign": {"agree": 16, "disagree": 0}, "on_each_pair's_order": {"agree": 105, "disagree": 9, "too_close_to_tell": 6}}, "LAK against HSE06": {"on_each_member's_sign": {"agree": 16, "disagree": 0}, "on_each_pair's_order": {"agree": 113, "disagree": 3, "too_close_to_tell": 4}, "mean_difference": 0.149, "mean_absolute_difference_as_percent_of_the_mean_size": 5.6, "mean_absolute_difference_in_changes_between_members_as_percent_of_their_mean_size": 17.6}, "r²SCAN against HSE06": {"on_each_member's_sign": {"agree": 16, "disagree": 0}, "on_each_pair's_order": {"agree": 113, "disagree": 1, "too_close_to_tell": 6}, "mean_difference": 0.00937, "mean_absolute_difference_as_percent_of_the_mean_size": 2.9, "mean_absolute_difference_in_changes_between_members_as_percent_of_their_mean_size": 9.8}, "PBEsol against HSE06": {"on_each_member's_sign": {"agree": 16, "disagree": 0}, "on_each_pair's_order": {"agree": 108, "disagree": 8, "too_close_to_tell": 4}, "mean_difference": -0.201, "mean_absolute_difference_as_percent_of_the_mean_size": 9.0, "mean_absolute_difference_in_changes_between_members_as_percent_of_their_mean_size": 23.7}}}, {"quantity": "the energy of moving that O atom to a place in a vacancy of C that the electrode already has, in eV", "methods_and_checks": ["Plane-wave PAW DFT, with waves that fade out about a cutoff of 510 eV and end at 561, a shifted 2×2×1 k-mesh and 0.2 eV of Gaussian smearing, extrapolated to none. The meta-GGA r²SCAN relaxed all the atoms, and so did the screened hybrid HSE06 for a defect that was put over 3.5 Å into the oxide. The other values, with the meta-GGA LAK's and the GGA PBEsol's, are single points on r²SCAN's structures. Each functional's last run had a search for lower electronic states, and a free spin unless a note says otherwise. A hybrid gives the oxide the widest gap of these, and is the least suited to the metal. Against 10 measured barriers for electrons, in stacks with stoichiometric interfaces, HSE06 was 1.34 eV off on average (42% of their size), mostly too low. That failed our check, as it did no better between like cases than predicting no change. Against 8 measured barriers for electrons, in stacks with oxidised interfaces, HSE06 was 0.80 eV off on average (25% of their size), mostly too low. That failed our check, as it did no better between like cases than predicting no change. A defect's shift of the barrier had the measured sign in 9 of 9 cases in HSE06, as a median over sites, though 7 of those medians were under 0.1 eV. No formation energy or size of a shift was checked. The members also differ in their sites' own bonding. Each stack has its own density, of 6 to 11 × 10¹³ defects per cm², and no energy is corrected to a lone defect."], "members": [{"member": "TaC(001), on the oxide's (001) face, 2.1 Å from the electrode's outer plane at interface 1, where O133 had two Hf and one Ta", "note": "In r²SCAN Hf142 has left its site, 2.5 Å from the electrode's outer plane at interface 1, for a place 2.1 Å away and 2.4 Å from the electrode's outer plane at interface 1. So the values are of the defect together with that rearrangement. The electrode has drawn O outwards, so that the oxide's outer layers are rebuilt and have O vacancies of their own. ", "HSE06": 2.55, "LAK": 2.55, "r²SCAN": 2.31, "PBEsol": 2.14}, {"member": "TaC(001), on the oxide's (001) face, 2.1 Å from the electrode's outer plane at interface 2, where O310 had two Hf and one Ta", "note": "In r²SCAN C4 has left its site, in the electrode's outer plane at interface 2, for a place 3.9 Å away and 1.5 Å from the electrode's outer plane at interface 2. So the values are of the defect together with that rearrangement. The barrier's shift is this form's, and not the defect's in general. In r²SCAN another form, in which no atom has left its site, is 0.97 eV higher, and at this cell's density shifts it by −0.04 eV instead of +0.06. The electrode has drawn O outwards, so that the oxide's outer layers are rebuilt and have O vacancies of their own. ", "HSE06": 2.13, "LAK": 2.28, "r²SCAN": 2.02, "PBEsol": 1.75}, {"member": "Ti₃AlC(001), on the oxide's (001) face, 2.0 Å from the electrode's outer plane at interface 1, where O105 had two Hf and one Ti", "note": "In PBEsol the oxide's inner atoms hold a little charge at the Fermi level, in the tails of the electrode's states or in states of their own. With a free spin HSE06 makes a false magnet of this electrode (0.12 μB on its average atom), which its values here include. In HSE06 the spins of far atoms differ from the clean stack's, which adds noise to that energy.", "HSE06": -0.15, "LAK": -0.07, "r²SCAN": -0.23, "PBEsol": -0.4}, {"member": "Ti₃AlC(001), on the oxide's (001) face, 2.0 Å from the electrode's outer plane at interface 2, where O268 had two Hf and one Al", "note": "In PBEsol the oxide's inner atoms hold a little charge at the Fermi level, in the tails of the electrode's states or in states of their own. With a free spin HSE06 makes a false magnet of this electrode (0.12 μB on its average atom), which its values here include. In HSE06 and LAK the spins of far atoms differ from the clean stack's, which adds noise to that energy.", "HSE06": 0.33, "LAK": 0.64, "r²SCAN": 0.26, "PBEsol": -0.07}], "agreement": {"margin": 0.05, "all methods": {"on_each_member's_sign": {"agree": 3, "disagree": 1}, "on_each_pair's_order": {"agree": 6, "disagree": 0}}, "LAK against HSE06": {"on_each_member's_sign": {"agree": 4, "disagree": 0}, "on_each_pair's_order": {"agree": 6, "disagree": 0}, "mean_difference": 0.135, "mean_absolute_difference_as_percent_of_the_mean_size": 10.5, "mean_absolute_difference_in_changes_between_members_as_percent_of_their_mean_size": 10.1}, "r²SCAN against HSE06": {"on_each_member's_sign": {"agree": 4, "disagree": 0}, "on_each_pair's_order": {"agree": 6, "disagree": 0}, "mean_difference": -0.125, "mean_absolute_difference_as_percent_of_the_mean_size": 9.7, "mean_absolute_difference_in_changes_between_members_as_percent_of_their_mean_size": 5.5}, "PBEsol against HSE06": {"on_each_member's_sign": {"agree": 3, "disagree": 1}, "on_each_pair's_order": {"agree": 6, "disagree": 0}, "mean_difference": -0.36, "mean_absolute_difference_as_percent_of_the_mean_size": 27.9, "mean_absolute_difference_in_changes_between_members_as_percent_of_their_mean_size": 5.1}}}, {"quantity": "the energy of moving that O atom to a place in a vacancy of N that the electrode already has, in eV", "methods_and_checks": ["Plane-wave PAW DFT, with waves that fade out about a cutoff of 510 eV and end at 561, a shifted 2×2×1 k-mesh and 0.2 eV of Gaussian smearing, extrapolated to none. The meta-GGA r²SCAN relaxed all the atoms, and so did the screened hybrid HSE06 for a defect that was put over 3.5 Å into the oxide. The other values, with the meta-GGA LAK's and the GGA PBEsol's, are single points on r²SCAN's structures. Each functional's last run had a search for lower electronic states, and a free spin unless a note says otherwise. A hybrid gives the oxide the widest gap of these, and is the least suited to the metal. Against 10 measured barriers for electrons, in stacks with stoichiometric interfaces, HSE06 was 1.34 eV off on average (42% of their size), mostly too low. That failed our check, as it did no better between like cases than predicting no change. Against 8 measured barriers for electrons, in stacks with oxidised interfaces, HSE06 was 0.80 eV off on average (25% of their size), mostly too low. That failed our check, as it did no better between like cases than predicting no change. A defect's shift of the barrier had the measured sign in 9 of 9 cases in HSE06, as a median over sites, though 7 of those medians were under 0.1 eV. No formation energy or size of a shift was checked. The members also differ in their sites' own bonding. Each stack has its own density, of 6 to 11 × 10¹³ defects per cm², and no energy is corrected to a lone defect."], "members": [{"member": "TaN(001), on the oxide's (001) face, 1.9 Å from the electrode's outer plane at interface 2, where O308 had two Hf and one Ta", "note": "In r²SCAN N7 has left its site, in the electrode's outer plane at interface 2, for a place 1.8 Å away and 1.5 Å from the electrode's outer plane at interface 2. So the values are of the defect together with that rearrangement. The clean oxide has filled states of its own in its gap, 0.5 eV under the Fermi level in r²SCAN. The electrode has drawn O outwards, so that the oxide's outer layers are rebuilt and have O vacancies of their own. ", "HSE06": 1.85, "LAK": 1.77, "r²SCAN": 1.9, "PBEsol": 2.27}, {"member": "TaN(001), on the oxide's (001) face, 2.0 Å from the electrode's outer plane at interface 1, where O132 had two Hf and one Ta", "note": "In r²SCAN N121 has left its own site and taken the O's, so the values include that move, and the vacancy is no longer at the place given. The clean oxide has filled states of its own in its gap, 0.5 eV under the Fermi level in r²SCAN. The electrode has drawn O outwards, so that the oxide's outer layers are rebuilt and have O vacancies of their own. ", "HSE06": 2.29, "LAK": 2.68, "r²SCAN": 2.27, "PBEsol": 2.17}, {"member": "TiN(001) with 3.7 more O per nm², on the oxide's (010) face, 2.0 Å from the electrode's outer plane at interface 1, where O126 had two Hf and one Ti", "note": "It's only metastable here: a relaxation in which the vacancy hopped or its surroundings rebonded gave a lower formation energy, of about 5.41 eV in r²SCAN. In r²SCAN the bonding also changed over 5 Å from the defect (O258–Hf278), which is particular to this model, and the bands' shifts include that dipole. ", "HSE06": 2.18, "LAK": 2.14, "r²SCAN": 1.71, "PBEsol": 1.34}, {"member": "TiN(001) with 3.7 more O per nm², on the oxide's (010) face, 2.0 Å from the electrode's outer plane at interface 2, where O293 had two Hf and one Ti", "note": "In every relaxation with r²SCAN the vacancy hopped or its surroundings rebonded, so those values are of what it became. The place, bonds and peaks given are the first site's, and it may now lie several Å from there. In r²SCAN O263 has left its site, 4.5 Å from the electrode's outer plane at interface 2, in the monoclinic HfO₂, for a place 2.6 Å away and 1.9 Å from the electrode's outer plane at interface 2. So the values are of the defect together with that rearrangement. In r²SCAN the bonding also changed over 5 Å from the defect (Hf130–O149), which is particular to this model, and the bands' shifts include that dipole. ", "HSE06": 0.29, "LAK": -0.03, "r²SCAN": -0.34, "PBEsol": -0.57}, {"member": "TiN(001) with 7.5 more O per nm², on the oxide's (010) face, 1.6 Å from the electrode's outer plane at interface 1, where O289 had one Hf and one Ti", "note": "It's only metastable here: a relaxation in which the vacancy hopped or its surroundings rebonded gave a lower formation energy, of about 2.68 eV in r²SCAN.", "HSE06": -1.0, "LAK": -1.24, "r²SCAN": -1.34, "PBEsol": -1.45}, {"member": "TiN(001) with 7.5 more O per nm², on the oxide's (010) face, 2.1 Å from the electrode's outer plane at interface 2, where O285 had two Hf and one Ti", "note": "In r²SCAN the bonding also changed over 5 Å from the defect (Hf136–O289, Hf276–O288 and Ti110–O294), which is particular to this model, and the bands' shifts include that dipole.", "HSE06": -2.15, "LAK": -2.31, "r²SCAN": -2.36, "PBEsol": -2.36}, {"member": "TiN(001), on the oxide's (010) face, 2.0 Å from the electrode's outer plane at interface 1, where O126 had three Hf and one Ti", "note": "The clean oxide has filled states of its own in its gap, 0.6 eV under the Fermi level in r²SCAN. The electrode has drawn O outwards, so that the oxide's outer layers are rebuilt and have O vacancies of their own. ", "HSE06": 1.54, "LAK": 1.08, "r²SCAN": 1.17, "PBEsol": 1.23}, {"member": "TiN(001), on the oxide's (010) face, 2.2 Å from the electrode's outer plane at interface 2, where O269 had four Hf and one Ti", "note": "The clean oxide has filled states of its own in its gap, 0.6 eV under the Fermi level in r²SCAN. The electrode has drawn O outwards, so that the oxide's outer layers are rebuilt and have O vacancies of their own. ", "HSE06": 1.75, "LAK": 1.61, "r²SCAN": 1.54, "PBEsol": 1.48}, {"member": "TiN(111), on the oxide's (001) face, 0.9 Å from the electrode's outer plane at interface 2, where O353 had three Ti and one Hf", "note": "In PBEsol the oxide's inner atoms hold a little charge at the Fermi level, in the tails of the electrode's states or in states of their own. In HSE06 the spins of far atoms differ from the clean stack's, which adds noise to that energy.", "HSE06": 0.67, "LAK": 0.35, "r²SCAN": 0.43, "PBEsol": 0.52}, {"member": "TiN(111), on the oxide's (001) face, 2.1 Å from the electrode's outer plane at interface 1, where O150 had two Hf and one Ti", "note": "In PBEsol the oxide's inner atoms hold a little charge at the Fermi level, in the tails of the electrode's states or in states of their own. In HSE06 the spins of far atoms differ from the clean stack's, which adds noise to that energy.", "HSE06": 1.35, "LAK": 1.08, "r²SCAN": 1.15, "PBEsol": 1.28}], "agreement": {"margin": 0.05, "all methods": {"on_each_member's_sign": {"agree": 9, "disagree": 1}, "on_each_pair's_order": {"agree": 41, "disagree": 3, "too_close_to_tell": 1}}, "LAK against HSE06": {"on_each_member's_sign": {"agree": 9, "disagree": 0, "too_close_to_tell": 1}, "on_each_pair's_order": {"agree": 44, "disagree": 0, "too_close_to_tell": 1}, "mean_difference": -0.164, "mean_absolute_difference_as_percent_of_the_mean_size": 16.1, "mean_absolute_difference_in_changes_between_members_as_percent_of_their_mean_size": 15.4}, "r²SCAN against HSE06": {"on_each_member's_sign": {"agree": 9, "disagree": 1}, "on_each_pair's_order": {"agree": 43, "disagree": 1, "too_close_to_tell": 1}, "mean_difference": -0.264, "mean_absolute_difference_as_percent_of_the_mean_size": 18.2, "mean_absolute_difference_in_changes_between_members_as_percent_of_their_mean_size": 14.3}, "PBEsol against HSE06": {"on_each_member's_sign": {"agree": 9, "disagree": 1}, "on_each_pair's_order": {"agree": 41, "disagree": 3, "too_close_to_tell": 1}, "mean_difference": -0.286, "mean_absolute_difference_as_percent_of_the_mean_size": 24.6, "mean_absolute_difference_in_changes_between_members_as_percent_of_their_mean_size": 26.0}}}, {"quantity": "the energy of moving that O atom to a place on an inner site of the electrode's N, which is pushed towards the interface or into it, in eV", "methods_and_checks": ["Plane-wave PAW DFT, with waves that fade out about a cutoff of 510 eV and end at 561, a shifted 2×2×1 k-mesh and 0.2 eV of Gaussian smearing, extrapolated to none. The meta-GGA r²SCAN relaxed all the atoms, and so did the screened hybrid HSE06 for a defect that was put over 3.5 Å into the oxide. The other values, with the meta-GGA LAK's and the GGA PBEsol's, are single points on r²SCAN's structures. Each functional's last run had a search for lower electronic states, and a free spin unless a note says otherwise. A hybrid gives the oxide the widest gap of these, and is the least suited to the metal. Against 10 measured barriers for electrons, in stacks with stoichiometric interfaces, HSE06 was 1.34 eV off on average (42% of their size), mostly too low. That failed our check, as it did no better between like cases than predicting no change. Against 8 measured barriers for electrons, in stacks with oxidised interfaces, HSE06 was 0.80 eV off on average (25% of their size), mostly too low. That failed our check, as it did no better between like cases than predicting no change. A defect's shift of the barrier had the measured sign in 9 of 9 cases in HSE06, as a median over sites, though 7 of those medians were under 0.1 eV. No formation energy or size of a shift was checked. The members also differ in their sites' own bonding. Each stack has its own density, of 6 to 11 × 10¹³ defects per cm², and no energy is corrected to a lone defect."], "members": [{"member": "TiN(001) with 3.7 more O per nm², on the oxide's (010) face, 2.0 Å from the electrode's outer plane at interface 1, where O126 had two Hf and one Ti", "note": "It's only metastable here: a relaxation in which the vacancy hopped or its surroundings rebonded gave a lower formation energy, of about 5.41 eV in r²SCAN. In r²SCAN the bonding also changed over 5 Å from the defect (O258–Hf278), which is particular to this model, and the bands' shifts include that dipole. ", "HSE06": 7.01, "LAK": 7.6, "r²SCAN": 6.98, "PBEsol": 6.0}, {"member": "TiN(001) with 3.7 more O per nm², on the oxide's (010) face, 2.0 Å from the electrode's outer plane at interface 2, where O293 had two Hf and one Ti", "note": "In every relaxation with r²SCAN the vacancy hopped or its surroundings rebonded, so those values are of what it became. The place, bonds and peaks given are the first site's, and it may now lie several Å from there. In r²SCAN O263 has left its site, 4.5 Å from the electrode's outer plane at interface 2, in the monoclinic HfO₂, for a place 2.6 Å away and 1.9 Å from the electrode's outer plane at interface 2. So the values are of the defect together with that rearrangement. In r²SCAN the bonding also changed over 5 Å from the defect (Hf130–O149), which is particular to this model, and the bands' shifts include that dipole. ", "HSE06": 5.12, "LAK": 5.42, "r²SCAN": 4.92, "PBEsol": 4.09}, {"member": "TiN(001) with 7.5 more O per nm², on the oxide's (010) face, 1.6 Å from the electrode's outer plane at interface 1, where O289 had one Hf and one Ti", "note": "It's only metastable here: a relaxation in which the vacancy hopped or its surroundings rebonded gave a lower formation energy, of about 2.68 eV in r²SCAN.", "HSE06": 3.17, "LAK": 3.37, "r²SCAN": 3.14, "PBEsol": 2.49}, {"member": "TiN(001) with 7.5 more O per nm², on the oxide's (010) face, 2.1 Å from the electrode's outer plane at interface 2, where O285 had two Hf and one Ti", "note": "In r²SCAN the bonding also changed over 5 Å from the defect (Hf136–O289, Hf276–O288 and Ti110–O294), which is particular to this model, and the bands' shifts include that dipole.", "HSE06": 2.02, "LAK": 2.3, "r²SCAN": 2.13, "PBEsol": 1.58}, {"member": "TiN(001), on the oxide's (010) face, 2.0 Å from the electrode's outer plane at interface 1, where O126 had three Hf and one Ti", "note": "The clean oxide has filled states of its own in its gap, 0.6 eV under the Fermi level in r²SCAN. The electrode has drawn O outwards, so that the oxide's outer layers are rebuilt and have O vacancies of their own. ", "HSE06": 5.92, "LAK": 5.78, "r²SCAN": 5.83, "PBEsol": 5.43}, {"member": "TiN(001), on the oxide's (010) face, 2.2 Å from the electrode's outer plane at interface 2, where O269 had four Hf and one Ti", "note": "The clean oxide has filled states of its own in its gap, 0.6 eV under the Fermi level in r²SCAN. The electrode has drawn O outwards, so that the oxide's outer layers are rebuilt and have O vacancies of their own. ", "HSE06": 6.13, "LAK": 6.32, "r²SCAN": 6.2, "PBEsol": 5.68}, {"member": "TiN(111), on the oxide's (001) face, 0.9 Å from the electrode's outer plane at interface 2, where O353 had three Ti and one Hf", "note": "In PBEsol the oxide's inner atoms hold a little charge at the Fermi level, in the tails of the electrode's states or in states of their own. In HSE06 the spins of far atoms differ from the clean stack's, which adds noise to that energy.", "HSE06": 5.17, "LAK": 5.18, "r²SCAN": 5.19, "PBEsol": 4.91}, {"member": "TiN(111), on the oxide's (001) face, 2.1 Å from the electrode's outer plane at interface 1, where O150 had two Hf and one Ti", "note": "In PBEsol the oxide's inner atoms hold a little charge at the Fermi level, in the tails of the electrode's states or in states of their own. In HSE06 the spins of far atoms differ from the clean stack's, which adds noise to that energy.", "HSE06": 5.86, "LAK": 5.9, "r²SCAN": 5.92, "PBEsol": 5.68}], "agreement": {"margin": 0.05, "all methods": {"on_each_member's_sign": {"agree": 8, "disagree": 0}, "on_each_pair's_order": {"agree": 25, "disagree": 2, "too_close_to_tell": 1}}, "LAK against HSE06": {"on_each_member's_sign": {"agree": 8, "disagree": 0}, "on_each_pair's_order": {"agree": 26, "disagree": 1, "too_close_to_tell": 1}, "mean_difference": 0.184, "mean_absolute_difference_as_percent_of_the_mean_size": 4.3, "mean_absolute_difference_in_changes_between_members_as_percent_of_their_mean_size": 13.8}, "r²SCAN against HSE06": {"on_each_member's_sign": {"agree": 8, "disagree": 0}, "on_each_pair's_order": {"agree": 26, "disagree": 1, "too_close_to_tell": 1}, "mean_difference": -0.0112, "mean_absolute_difference_as_percent_of_the_mean_size": 1.5, "mean_absolute_difference_in_changes_between_members_as_percent_of_their_mean_size": 6.2}, "PBEsol against HSE06": {"on_each_member's_sign": {"agree": 8, "disagree": 0}, "on_each_pair's_order": {"agree": 25, "disagree": 1, "too_close_to_tell": 2}, "mean_difference": -0.568, "mean_absolute_difference_as_percent_of_the_mean_size": 11.2, "mean_absolute_difference_in_changes_between_members_as_percent_of_their_mean_size": 19.8}}}]}